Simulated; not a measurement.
{"formula": "Ti8Mo2Rh", "space_group": "C2/m", "property": "electric field gradients and quadrupole couplings", "method": {"name": "r²SCAN", "program": "dft", "known_error": "In our tests on 74 crystals, 83 quadrupole couplings of various elements lay typically 10% from the measured ones, and within 25% four times in five, though small ones can be far off."}, "notes": ["The gradients are for atoms at rest. Vzz is the tensor's principal value of largest size. A coupling is the size of eQVzz/h, for the isotope's tabulated quadrupole moment Q (Stone, IAEA, INDC(NDS)-0833, 2021). A site's number counts its element's sites in the structure's order."], "caution": "Some of these results are doubtful; see the notes after them.", "structure": {"cell": {"a": 14.913, "b": 4.569, "c": 5.222, "beta": 91.89}, "sites": [["Ti", "4i", 0.0862, 0, 0.4312], ["Ti", "4i", 0.1793, 0, 0.9288], ["Ti", "4i", 0.3576, 0, 0.7689], ["Ti", "4i", 0.4533, 0, 0.2663], ["Mo", "4i", 0.2703, 0, 0.3511], ["Rh", "2a", 0, 0, 0]], "relaxed_in": "r²SCAN", "starting_structure": "a calculated one from the Alexandria database"}, "values": {"sites": {"Ti1": {"Vzz_1e21_V_per_m2": -0.87, "asymmetry": 0.78, "Vzz_axis": "at 34° to its shortest bond (to Rh)", "isotope": "49Ti", "quadrupole_coupling_size_MHz": 5.2, "highest_NQR_line_MHz": 1.04}, "Ti2": {"Vzz_1e21_V_per_m2": 1.06, "asymmetry": 0.69, "Vzz_axis": "at 13° to its shortest bond (to Mo)", "isotope": "49Ti", "quadrupole_coupling_size_MHz": 6.33, "highest_NQR_line_MHz": 1.29}, "Ti3": {"Vzz_1e21_V_per_m2": -1.13, "asymmetry": 0.05, "Vzz_axis": "at 56° to its shortest bond (to Mo)", "isotope": "49Ti", "quadrupole_coupling_size_MHz": 6.72, "highest_NQR_line_MHz": 1.44}, "Ti4": {"Vzz_1e21_V_per_m2": -0.38, "asymmetry": 0.58, "Vzz_axis": "along b", "isotope": "49Ti", "quadrupole_coupling_size_MHz": 2.24, "highest_NQR_line_MHz": 0.463}, "Mo": {"Vzz_1e21_V_per_m2": 9.39, "asymmetry": 0.28, "isotope": "95Mo", "quadrupole_coupling_size_MHz": 4.99, "highest_NQR_line_MHz": 1.48}, "Rh": {"Vzz_1e21_V_per_m2": 3.8, "asymmetry": 0.22}}}, "ground_state": {"method": "r²SCAN", "program": "dft", "energy_above_hull_meV_per_atom": 31, "magnetic_order": "none"}, "notes_on_the_results": {"notes": ["At Ti4, a coarser mesh of k-points changes the gradient by 5%.", "At Mo and Rh, a coarser mesh of k-points may change the gradient by up to a quarter, or by 0.04 × 10²¹ V/m² where it is small."]}, "run_times": {"this_property": ["r²SCAN single point with electric field gradients, 2 runs (11 atoms): 19 s (540 k-points) and 27 s (1,152 k-points) on 16 vCPUs (AMD EPYC)."]}}